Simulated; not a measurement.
{"formula": "RbYGeS3", "space_group": "P2_1/m", "property": "spin–orbit splittings at the band edges", "method": {"name": "r²SCAN with spin–orbit coupling", "program": "dft", "known_error": "In our tests on 11 semiconductors with no atom heavier than tellurium, r²SCAN's split-off energies were typically 5% under the measured ones (in Carrier and Wei, arXiv:cond-mat/0403409), while its gaps are usually too narrow, and its spin splittings have had only one test against measurement (Sakano et al., arXiv:1205.3005)."}, "notes": ["The bands, and so the gap, were made self-consistent with spin–orbit coupling, with no atom moved.", "The crystal has an inversion, which with time reversal keeps every level twofold, so no band's spins are split.", "Coordinates of k are in the reciprocal axes of the conventional cell.", "The remaining notes are on the crystal's structure and ground state.", "The gap in r²SCAN+rVV10 is typically 20 to 30% too narrow, by our tests."], "values": {"r²SCAN_gap_without_the_coupling_eV": 1.39, "r²SCAN_gap_with_the_coupling_eV": 1.39, "valence_top_at": "near k = (0.48, 0.11, −0.47)", "conduction_bottom_at": "Γ", "valence_spin_splitting_meV": 0, "valence_spin_splitting_coefficient_α_eV_Å": 0, "conduction_spin_splitting_meV": 0, "conduction_spin_splitting_coefficient_α_eV_Å": 0}, "structure": {"cell": {"a": 8.408, "b": 3.882, "c": 10.787, "beta": 109.69}, "sites": [["Rb", "2e", 0.238, 0.25, 0.2803], ["Y", "2e", 0.638, 0.25, 0.1544], ["Ge", "2e", 0.1314, 0.25, 0.5605], ["S", "2e", 0.1137, 0.25, 0.7695], ["S", "2e", 0.5992, 0.25, 0.8959], ["S", "2e", 0.6723, 0.25, 0.4184]], "relaxed_in": "r²SCAN+rVV10", "starting_structure": "a calculated one from the Open Quantum Materials Database"}, "ground_state": {"method": "r²SCAN+rVV10", "program": "dft", "energy_above_hull_meV_per_atom": 48, "magnetic_order": "none"}, "notes_on_the_results": {"notes": ["Without the coupling, neither edge is a threefold level that lies clear of the other bands, so no split-off energy is given."]}, "run_times": {"this_property": ["r²SCAN single point, 2 runs (12 atoms): 14 s (30 k-points) and 30 s (120 k-points) on 4 vCPUs (Intel Xeon).", "r²SCAN single point with band energies (12 atoms, 30 k-points, bands at 69 k-points): 8 s on 16 vCPUs (Intel Xeon).", "r²SCAN single point with band energies, 2 runs (12 atoms, 30 k-points): 15 s (bands at 20 k-points) and 21 s (bands at 15 k-points) on 4 vCPUs (Intel Xeon).", "r²SCAN+SOC single point with band energies (12 atoms, 30 k-points, with a search for the band edges over many further k-points): 21 s on 16 vCPUs (Intel Xeon).", "Together these used 13 vCPU-minutes."]}}